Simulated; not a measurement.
{"formula": "Ba2LaMoO6", "space_group": "P2_1/c", "property": "band gap and magnetic moments under pressure", "method": {"name": "r²SCAN+U (U = 2.7 eV on Mo), from cells of slightly less and more volume with the shape and atoms relaxed, at 0 K", "program": "dft", "known_error": "In our tests of r²SCAN on nine mostly stiff crystals without moments, the gap's dE/d ln V was on average 1.0 eV from the measured one and its dE/dP 7 meV per GPa, though a soft crystal's error per GPa can be many times that, and those tests say nothing of a magnet's slopes."}, "notes": ["The remaining notes are on the crystal's structure and ground state.", "The gap in r²SCAN+U may be too narrow, but a U on Mo or W can also open a gap in a crystal that is really a metal.", "r²SCAN+U can choose the wrong magnetic order, or give one to a crystal that really has none.", "A U can give moments to a compound with one d electron that really has none, as it does the metal SrVO₃, and VO₂, whose ions really pair."], "caution": "Some of these results are doubtful; see the notes after them.", "structure": {"cell": {"a": 6.107, "b": 6.054, "c": 10.586, "beta": 125.17}, "sites": [["Ba", "4e", 0.2518, 0.0155, 0.7494], ["La", "2a", 0, 0, 0], ["Mo", "2d", 0.5, 0, 0.5], ["O", "4e", 0.2113, 0.0076, 0.2703], ["O", "4e", 0.2775, 0.7065, 0.032], ["O", "4e", 0.3361, 0.246, 0.5307]], "relaxed_in": "r²SCAN+U (U = 2.7 eV on Mo)", "starting_structure": "a calculated one from the Alexandria database"}, "values": {"gap_slope_with_pressure_meV_per_GPa": -7.7, "gap_slope_with_log_volume_eV": 0.98, "least_direct_gap_slope_with_log_volume_eV": 0.95, "log_moment_slope_with_log_volume": 0.45, "hydrostatic_bulk_modulus_GPa": 127}, "ground_state": {"method": "r²SCAN+U", "program": "dft", "energy_above_hull_meV_per_atom": 19, "band_gap_eV": 0.94, "magnetic_order": "ferromagnetic"}, "notes_on_the_results": {"notes": ["With 2% less and more volume (steps of 0.02 in ln V), and the shape and atoms relaxed, in the same magnetic order, the pressure changes by +2.65 and −2.44 GPa, which is a bulk modulus of 127 GPa. Each 1% of volume changes a by 0.23%, b by 0.41% and c by 0.32%, and the angles too.", "The r²SCAN+U gap changes by −17 meV when squeezed and by +22 meV when stretched, so dE/d ln V is 0.98 eV and dE/dP is −7.7 meV per GPa.", "The least direct gap changes by −16 meV when squeezed and by +23 meV when stretched, so its dE/d ln V is 0.95 eV and its dE/dP is −7.5 meV per GPa.", "The integral of the spin density's size, which is 0.12 μB per atom, changes by −0.97% when squeezed and by +0.82% when stretched, so d ln m/d ln V is 0.45. The net moment doesn't change.", "A slope of under 1 eV in the volume is within the method's error, so even its sign is unsure."]}, "run_times": {"this_property": ["r²SCAN+U relaxation in a fixed cell, 9 runs (20 atoms, 108 k-points, spin-polarised): from 28 s (1 step) to 2.1 min (6 steps) on 16 vCPUs (AMD EPYC), summing to 13 min.", "r²SCAN+U single point with band energies, 3 runs (20 atoms, 108 k-points, spin-polarised): from 33 s to 70 s (both of those: bands at 82 k-points) on 16 vCPUs (AMD EPYC), summing to 2.3 min.", "Together these used 4.2 vCPU-hours."]}}